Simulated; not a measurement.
{"formula": "MgNiBi", "space_group": "F-43m", "property": "pair of antisites", "of": {"defect": "Bi and Mg on each other's sites", "charge": 0}, "method": {"name": "r²SCAN supercell, relaxed in a fixed cell", "program": "dft", "known_error": "It wasn't checked against measurement; in our tests larger cells changed it by up to 0.52 eV, and may change it by more where the two atoms aren't neighbours or leave their sites."}, "notes": ["Two nearby atoms of unlike elements, from among Bi, Mg and Ni, were exchanged in a supercell of 48 atoms that repeats every 10.7 Å, and all atoms were relaxed in the fixed cell.", "The values leave out spin–orbit coupling."], "values": {"energy_to_exchange_two_nearby_atoms_eV": 1.85}, "structure": {"cell": {"a": 6.2}, "sites": [["Mg", "4a", 0, 0, 0], ["Ni", "4c", 0.25, 0.25, 0.25], ["Bi", "4b", 0.5, 0.5, 0.5]], "relaxed_in": "r²SCAN", "starting_structure": "a calculated one from the Materials Project"}, "ground_state": {"method": "r²SCAN", "program": "dft", "energy_above_hull_meV_per_atom": 0, "magnetic_order": "none"}, "notes_on_the_results": {"notes": ["The cheapest pair that stays exchanged is Bi–Mg (3.10 Å), whose exchange takes 1.85 eV.", "The mean distance to the atoms that were nearest to each site goes from 2.68 to 2.73 Å with Mg on Bi's site (4 Ni) and from 2.68 to 2.63 Å with Bi on Mg's site (4 Ni).", "The final run's finer k-points lowered the swap's energy by 0.19 eV, which is included. A learned potential (PET-OMat) gave DFT its first guesses, and found no other low minimum by pushing the atoms around this pair, leaving aside any in which it goes back. Also relaxed: Mg–Ni (5.14 Å), 0.47 eV higher. Mg–Ni (2.68 Å) and Bi–Ni (2.68 Å) don't count, since on relaxing one of the two atoms goes back to its own site. But the exchange of Mg–Ni (2.68 Å) then leaves another defect, with an atom of Ni 3.1 Å from the nearest Ni site. That takes only about 0.7 eV, on the relaxation's k-points and with no further check, so the crystal may disorder more easily than its swap suggests. A further pair was relaxed only with that potential, which puts Bi–Ni (5.14 Å) higher, though it can misrank them."]}, "run_times": {"this_property": ["The learned potential PET-OMat, relaxations of a supercell with an antisite pair, 2 runs (48 atoms): 27 s (2 defect positions) and 33 s (3 defect positions) on 16 vCPUs (AMD EPYC).", "r²SCAN relaxation in a fixed cell, 5 runs (48 atoms, 3×3×3 k-mesh): from 87 s (5 steps) to 17 min (17 steps) on 4 vCPUs, summing to 27 min.", "r²SCAN relaxation in a fixed cell (48 atoms, 3×3×3 k-mesh, 4 steps): 57 s on 16 vCPUs (Intel Xeon 6975P-C).", "r²SCAN single point, 10 runs: from 3 s (3 atoms, 432 k-points) to 17 min (48 atoms, 3×3×3 k-mesh, spin-polarised) on 4 vCPUs, summing to 51 min.", "r²SCAN single point (48 atoms, 6×6×6 k-mesh): 4.6 min on 16 vCPUs (Intel Xeon).", "Together these used 6.9 vCPU-hours.", "Its runs, timed or not, include those on the perfect crystal."]}}